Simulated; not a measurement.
{"subject": "Diffusion of one Y adatom on bare InAs(110)", "series": ["Adatoms on bare InAs(110), in which the adatom changes", "Y adatoms on bare faces of compounds and semiconductors, in which the substrate changes"], "substrate": "The cell has In₃₀As₃₀ and one adatom, in 12.90 × 12.16 Å at 90°, and is 24.6 Å high. The slab was cut from the bulk crystal, with 5 atomic layers and a bare, relaxed back. The lowest 2 are held. Its lattice constants are r²SCAN+rVV10's. The clean slab was relaxed in each semilocal method, also from one random shake, which found nothing lower by over 0.02 eV.", "method": {"r²SCAN+rVV10": "Plane-wave PAW in the DFT code, with a cutoff of 450 eV (the middle of a smooth one), 2 × 2 k-points shifted off Γ, Gaussian smearing of 0.01 eV extrapolated to zero, and a dipole correction. Spin is collinear, with a free moment. Each site and saddle is converged to 0.03 eV/Å on DFT's own forces, and each saddle's DFT curvature along its path is negative or nearly zero, unless a doubt says otherwise. Forces had an SCF tolerance of 1e-6 eV an atom, which is looser than the default. Each energy had the default, and the program's search for lower electronic states.", "rev-vdW-DF2": "Converged in the same way in the same cell, with a cutoff of 420 eV. Its points began at r²SCAN+rVV10's, and it had no search of its own for other sites or paths.", "PBEsol": "Converged in the same way in the same cell, with a cutoff of 420 eV. Its points began at r²SCAN+rVV10's, and it had no search of its own for other sites or paths.", "HSE06+D3(BJ)": "Single points on r²SCAN+rVV10's structures, at 420 eV, with the search for lower electronic states. D3 has its published weights, under which its coefficients can jump along a path, so the barriers are HSE06's without it. Only each route's highest saddle was repeated.", "search": "The learned potential PET-MAD-S v1.6.0 and then PET-OMat-S v1.0.0, corrected to this case's 54 r²SCAN+rVV10 points, proposed the structures. From 16 unlike places it found 0 sites and traced 0 paths between sites. Exchange with the surface's atoms isn't covered. Every energy here is DFT's, but which sites a saddle joins, and the stability of each point in other directions, rest on that corrected potential. Routes that stop at a minimum beneath the surface weren't sought.", "left_out": "The energies have no zero-point or thermal part, and no spin–orbit coupling. The cell is neutral, and the surface has no defects but those named."}, "known_errors": ["Against 87 measured barriers on flat faces, mostly of metals, r²SCAN+rVV10's median error is 26% (0.08 eV), more often too high than too low, which misses our mark of 20%. Between cases that share an adatom or a substrate and differ by over 0.1 eV, it has the right order in 169 of 186 pairs, with a mean error of 47% of the mean difference. The measurements have errors too, and those of different laboratories sometimes differ severalfold. Only 9 of them aren't on metals (Ge(001), Si(001), TiO2(110), graphene), and there the median error is 31% (0.09 eV), or 26% in PBEsol.", "Against 26 measured adsorption energies of metal atoms, nearly all on metals, r²SCAN+rVV10's median error is 26% (0.53 eV; always guessing the measured median gives 15%), and it binds too strongly in 21. That misses our mark of 10%.", "A harder search from other starts, begun on another potential, was made for 19 random cases of this sort (4 slower ones, on the less symmetric faces above all, had not ended, and may do worse). It changed 1 of 18 barriers by over 0.03 eV (+0.12 eV), and 3 more had a value in only one of the searches. Rearranged structures are only met by chance, and it met one over 0.1 eV below the usual search's lowest in 4 of those cases. In one its lowest site was 0.1 eV (3%) lower.", "Thicker or wider slabs of this sort weren't tried with an adatom."], "meanings": "An adsorption energy is from the clean slab and the free atom, and is negative where the atom binds. A barrier for hopping is the highest saddle on the lowest route that was found from the adatom's lowest site to a copy of it, less that site's energy. A structure counts as rearranged, and not as a site, if an atom of the slab has left its place, or if the adatom lies over 2 Å below where it would touch the slab from above (by covalent radii).", "energies_eV": {"adsorption energy in the rearranged structure": {"r²SCAN+rVV10": -4.727, "rev-vdW-DF2": -4.57, "PBEsol": -4.842, "HSE06+D3(BJ)": -4.727}}, "not_found": ["r²SCAN+rVV10 has no barrier for hopping in the easiest direction, as the starts that were followed sank or reacted on the learned potential. That is no proof that DFT has no site on the surface."], "agreement_between_methods": ["They agree on the sign of each energy that more than one of them gives."], "sites_and_saddles_in_r²SCAN+rVV10": {"rearranged structure": {"nearest_neighbours_A": "1 As at 2.88, 1 As at 2.89, 1 As at 2.96, 1 In at 2.97, 1 In at 3.06, 1 As at 3.11, 1 In at 3.14", "height_over_the_clean_slab's_outermost_atom_A": -0.16, "most_displaced_atom_of_the_slab": "In, by 1.25 Å, with its neighbours 1 As at 2.61, 1 Y at 2.97 Å", "adatom's_Bader_charge_e": 1.71, "adatom's_Hirshfeld_moment_muB": 0.18, "cell's_moment_muB": 1.0, "highest_filled_and_lowest_empty_level_at_the_sampled_k_points_from_the_vacuum_eV": {"r²SCAN+rVV10": [-4.49, -3.79], "HSE06+D3(BJ)": [-4.53, -3.6]}, "atoms_around_the_adatom_A": "Y 0.00 0.00 0.00; As -0.06 2.88 0.12; As 1.90 -0.08 -2.17; As -0.17 -2.96 -0.07; In 2.53 1.47 0.51; In -2.50 1.76 -0.03; As -2.23 -0.10 -2.17; In -0.14 -1.80 -2.56"}}, "clean_surface": {"band_edges_on_a_Γ_centred_2x2_mesh_from_the_vacuum_eV": {"r²SCAN+rVV10": [-5.1, -4.14], "HSE06+D3(BJ)": [-5.23, -3.97]}, "the_same_at_the_k_points_of_the_adatom's_runs,_which_can_miss_the_edges": {"r²SCAN+rVV10": [-5.4, -3.71], "HSE06+D3(BJ)": [-5.54, -3.54]}}, "free_atom": {"moment_muB": {"r²SCAN+rVV10": 1.0, "rev-vdW-DF2": 1.0, "PBEsol": 1.0, "HSE06+D3(BJ)": 1.0}}, "run_times": ["r²SCAN+rVV10 relaxation of a clean slab (60 atoms): 108 s on 16 vCPUs (AMD EPYC).", "search for sites and paths on the learned potential PET-MAD-S v1.6.0 (61 atoms): 276 s on 8 vCPUs (AMD EPYC).", "r²SCAN+rVV10 single points that steer the search in the DFT code, 12 runs (61 atoms): 11 to 23 s each on one H100.", "search for sites and paths on the learned potential PET-OMat-S v1.0.0, corrected to the DFT points so far, 3 runs (61 atoms): 49 to 508 s each on 8 vCPUs (AMD EPYC, Intel Xeon).", "r²SCAN+rVV10 points that settle a minimum, and its search for lower states, in the DFT code, 2 runs (61 atoms): 50 to 66 s each on one H100.", "r²SCAN+rVV10 points that settle a saddle, and its search for lower states, in the DFT code, 2 runs (61 atoms): 85 to 104 s each on one H100.", "r²SCAN+rVV10 single point of a clean slab, with the search for lower states, in the DFT code (60 atoms): 151 s on 16 vCPUs (AMD EPYC).", "r²SCAN+rVV10 states of a free atom in the DFT code (1 atoms): 132 s on 8 vCPUs (Intel Xeon).", "r²SCAN+rVV10 single point of a clean slab, for its band edges, in the DFT code (60 atoms): 16 s on one H200.", "rev-vdW-DF2 relaxation of a clean slab, 2 runs (60 atoms): 60 to 90 s each on 16 vCPUs (AMD EPYC).", "rev-vdW-DF2 single point of a clean slab, with the search for lower states, in the DFT code (60 atoms): 99 s on 16 vCPUs (AMD EPYC).", "rev-vdW-DF2 states of a free atom in the DFT code (1 atoms): 65 s on 8 vCPUs (Intel Xeon).", "rev-vdW-DF2 points that settle a minimum, and its search for lower states, in the DFT code (61 atoms): 35 s on one H100.", "PBEsol relaxation of a clean slab, 2 runs (60 atoms): 11 to 75 s each on 16 vCPUs (AMD EPYC).", "PBEsol single point of a clean slab, with the search for lower states, in the DFT code (60 atoms): 97 s on 16 vCPUs (AMD EPYC).", "PBEsol states of a free atom in the DFT code (1 atoms): 35 s on 8 vCPUs (Intel Xeon).", "PBEsol points that settle a minimum, and its search for lower states, in the DFT code (61 atoms): 31 s on one H100.", "HSE06+D3(BJ) single point of a clean slab, with the search for lower states, in the DFT code (60 atoms): 39 s on one H200.", "HSE06+D3(BJ) states of a free atom in the DFT code (1 atoms): 163 s on 8 vCPUs (Intel Xeon).", "HSE06+D3(BJ) single point of a clean slab, for its band edges, in the DFT code (60 atoms): 11 s on one H200.", "HSE06+D3(BJ) single points, with the search for lower states, in the DFT code (61 atoms): 53 s on one H100."]}